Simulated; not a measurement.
{"step": "CFO* → CO* + F*", "face": "W(110)", "about": "Part of a network of reactions for the thermal atomic layer deposition of W on itself. The slab was cut from the crystal at rev-vdW-DF2's lattice (a = 3.172 Å), and is 6.7 Å thick, with its lowest 50% of atoms held. In rev-vdW-DF2's tests of this slab with Cl, CO and an adatom, a finer k-mesh than the energies' moved an energy of adsorption by up to 0.04 eV (2.1%), a wider cell (where the site was the same) by 0.010 eV (0.5%), and more held layers by 0.02 eV (0.8%), where the percentages are of those energies' mean size.", "method": "Plane-wave PAW DFT in our DFT code. rev-vdW-DF2 made the structures and vibrations, from starts that learned potentials proposed, and r²SCAN+rVV10, optB88-vdW and RPBE are single points on those structures. optB88-vdW is close kin to rev-vdW-DF2, so their agreement shows little, and RPBE has no dispersion, so it binds large fragments too weakly. A star marks what is adsorbed. Each fragment is alone in its cell on a clean face, where a film that grows is crowded and rough. Energies are electronic, with no zero-point energy unless they say so. The slab is W64, with its lowest 32 atoms held, in a cell of 1.14 nm² by 22.5 Å, with a dipole correction. Its k-mesh is 3×3 for structures and 3×3 for energies, which are extrapolated from a Gaussian smearing of 0.2 eV. Each energy had a search for lower electronic states. rev-vdW-DF2's also tested for a magnet, and the other methods have spin only where it found one. Wavenumbers are with the slab held still, so by the reduced mass the stretch of a bond to one of its atoms is too low, by up to about half where that atom is much the lighter. Reactants and products are each at their lowest found, and apart, from runs that aren't among those timed here. Atoms count as bonded within 1.22 times the sum of their covalent radii plus 0.1 Å, and hollows of different stacking aren't told apart.", "search": "The learned potential PET-MAD began 18 scans and 40 guesses with the bonds half made, and refined the lowest, which it also tried at 24 other places. Another learned potential climbed from 32 copies of the lowest tops. DFT tried 2 of the lowest paths, and a lower one may exist. Moves between sites and conformers are taken to be faster than the step. One calculator jumped between all these structures, which is the likely cause of any warning on its trajectory's energy.", "known_errors": ["Against 15 barriers of small molecules on Ru, Rh, Ir and NiAl, derived from measurements (three are those of functionals that match molecular beams, one of them RPBE), the mean absolute error was 0.41 eV (46% of the mean size) in rev-vdW-DF2, 0.50 (55%) in r²SCAN+rVV10, 0.35 (39%) in optB88-vdW and 0.16 (18%) in RPBE. On average rev-vdW-DF2 put the 7 from the gas 0.56 eV (77%) too low, the 5 splittings on the surface 0.29 eV (31%) too low and the 3 recombinations 0.28 eV (22%) too high. In rev-vdW-DF2, 29 differences between them of over 0.2 eV (0.87 on average) were 58% off, and 86% had the right sign. So rev-vdW-DF2 missed our pass mark (0.2 eV and 25%, with differences under 50% off and 85% right in sign). RPBE met it. Trends between faces are barely tested. No measured case had a halogen, a precursor or a large ligand, or was on Mo or a silicide.", "A random 162 steps were searched again on PET-MAD alone, about three times as hard and from another seed. In rev-vdW-DF2 its top was over 0.1 eV lower (about 14% of a typical barrier) in 24, and that much higher in 11. Only 10 of the lower ones were converged saddles that lead to the products, and those were at most 0.5 eV lower.", "As a test of the program alone, VASP made r²SCAN+rVV10 single points on the same structures for 1099 steps of smaller fragments without spin. Its barriers differed from our DFT code's by a mean 0.004 eV (0.6% of their mean size), and by at most 0.03."], "outcome": "The top is a saddle that was converged on DFT's forces, with a negative curvature along its mode. DFT relaxations from its two sides gave the structures before and after it. Those could stop at 0.05 eV/Å, so either may be a shelf and no true minimum.", "top_above_the_reactants_eV": {"rev-vdW-DF2": 0.28, "r²SCAN+rVV10": 0.27, "optB88-vdW": 0.25, "RPBE": 0.3, "range": "0.05 eV, 18% of their mean size (0.03 eV without RPBE)"}, "reaction_energy_eV": {"rev-vdW-DF2": -1.2, "r²SCAN+rVV10": -1.33, "optB88-vdW": -1.26, "RPBE": -1.25, "range": "0.13 eV, 10% of their mean size (0.13 eV without RPBE)", "signs": "agree"}, "rates": {"about": "By transition-state theory, at kT/h over the highest in free energy of the top and the two sides, with no tunnelling, diffusion or count of equivalent paths. Where two fragments meet, a constant is per site, and is to be multiplied by both coverages. The adsorbate's atoms vibrate harmonically on a rigid slab, with imaginary modes and those under 50 cm⁻¹ raised to that, which understates the entropy of what is loosely bound.", "°C": [200, 300, 400], "forward": {"rev-vdW-DF2_zero_point_change_to_the_top_eV": -0.04, "rev-vdW-DF2_prefactor_over_the_top_at_300_°C_per_s": "5.5e+12", "log10_rate_constant_per_s": {"rev-vdW-DF2": [10.1, 10.6, 11.0], "r²SCAN+rVV10": [10.2, 10.7, 11.0], "optB88-vdW": [10.4, 10.8, 11.2], "RPBE": [9.9, 10.4, 10.8], "range": [0.5, 0.4, 0.4], "range_without_RPBE": [0.3, 0.2, 0.2]}}, "backward": {"rev-vdW-DF2_zero_point_change_to_the_top_eV": -0.01, "rev-vdW-DF2_prefactor_over_the_top_at_300_°C_per_s": "1.4e+12", "log10_rate_constant_per_s": {"rev-vdW-DF2": [-3.5, -0.8, 1.1], "r²SCAN+rVV10": [-4.8, -1.9, 0.2], "optB88-vdW": [-3.9, -1.1, 0.9], "RPBE": [-4.2, -1.3, 0.7], "range": [1.3, 1.1, 0.9], "range_without_RPBE": [1.3, 1.1, 0.9]}}}, "in_rev-vdW-DF2": {"apart": {"CFO*": "O to 2 W; C to 3 W", "CO*": "C to 2 W; O to 1 W", "F*": "F to 2 W"}, "along_the_path": {"before": {"eV_against_the_top_on_the_structures_mesh": -0.28, "parting_C2–F3_Å": 1.37, "bonded": "O to 2 W; C to 3 W"}, "top": {"eV_against_the_top_on_the_structures_mesh": 0.0, "parting_C2–F3_Å": 1.62, "bonded": "O to 2 W; C to 3 W; F to 1 W"}, "after": {"eV_against_the_top_on_the_structures_mesh": -1.35, "parting_C2–F3_Å": 2.89, "bonded": "O to 1 W; C to 3 W; F to 1 W"}}, "at_the_top": {"bonds_to_the_slab_Å": {"O1–W(s)": [2.19, 2.4], "C2–W(s)": [2.06, 2.32, 2.55], "F3–W(s)": [2.27]}, "own_bonds_Å": {"O1–C2": 1.31, "C2–F3": 1.62}, "bader_charge_e": -1.34, "bader_charges_e": {"O1": -1.11, "C2": 0.35, "F3": -0.58}, "work_function_eV": {"clean": 5.02, "with_it": 5.21}, "d_band_centre_of_the_bonded_atoms_when_clean_eV": 0.0, "largest_move_of_a_slab_atom_Å": 0.12, "wavenumbers_cm-1": "263i 131 180 279 318 360 417 582 1199", "structure_Å": "O1 0.00 0.00 1.83; C2 1.23 0.23 1.43; F3 2.25 -0.73 2.24; W(s) -0.85 1.41 0.08; W(s) 0.08 -1.21 0.01; W(s) 1.98 1.49 -0.01; W(s) 2.88 -1.20 0.11"}}, "run_times": ["a search for a fragment's poses with the learned potential PET-MAD (67 atoms): 339 s on 16 vCPUs (Intel Xeon).", "a search for a step's saddles with the learned potential PET-MAD (67 atoms): 563 s on 16 vCPUs (AMD EPYC).", "rev-vdW-DF2 search for a saddle and its ends in our DFT code, with the learned potential PET-MAD choosing the steps (67 atoms): 816 s on 16 vCPUs (AMD EPYC).", "rev-vdW-DF2 relaxation of a slab in our DFT code (64 atoms): 78 s on 16 vCPUs (Intel Xeon).", "rev-vdW-DF2 single point on a slab in our DFT code, with a search for lower electronic states, 3 runs (64 to 67 atoms): 35 to 453 s each on 16 vCPUs (AMD EPYC).", "r²SCAN+rVV10 single point on a slab in our DFT code, with a search for lower electronic states, 2 runs (64 to 67 atoms): 119 to 196 s each on 16 vCPUs (AMD EPYC, Intel Xeon).", "optB88-vdW single point on a slab in our DFT code, with a search for lower electronic states, 2 runs (64 to 67 atoms): 75 to 85 s each on 16 vCPUs (AMD EPYC, Intel Xeon).", "RPBE single point on a slab in our DFT code, with a search for lower electronic states, 2 runs (64 to 67 atoms): 34 to 36 s each on 16 vCPUs (AMD EPYC).", "searches for saddles and their ends with a learned potential, and not DFT (67 atoms): 24 s on one shared H100.", "rev-vdW-DF2 force constants of an adsorbate by finite differences in our DFT code (67 atoms): 530 s on 16 vCPUs (AMD EPYC)."]}